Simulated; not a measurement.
{"film": "amorphous In–Ga–Zn oxide (In:Ga:Zn = 1:3:6)", "defect": "two H in an oxygen vacancy", "method": "Plane-wave PAW DFT in VASP 6.6.1, with the potentials In_d, Ga_d_GW, Zn, O and H, at 450 eV, in a periodic amorphous cell of about 72 metal atoms, made self-consistent at the one k-point (¼, ¼, ¼). Each run begins with a rough one in PBEsol, which in a charged cell gives a BRMIX warning, as it starts from neutral atoms. Every run is a single point at a structure that r²SCAN relaxed in our DFT code, in a cell that a learned potential had quenched. A defect's structure is a minimum from a search about one site. It needn't be the lowest there, nor its charge the stable one. The cell has one defect for about 100 O, and a uniform background cancels any charge. Its O are matched to the perfect film's by the least movement, which also names any vacant site, and a distance from the defect is from the nearest of that site and its H. r²SCAN and LAK are meta-GGAs, and HSE06 is a screened hybrid. A shift is a core electron's binding energy, as XPS sees it, less its element's mean in the perfect cell. An initial-state shift has no hole, and is that of the depth of r²SCAN's 1s level, for the metals too. A shift with the hole comes from the cost in total energy of taking an electron from one atom's O 1s, In 3d, Ga 2p or Zn 2p shell and out of the cell, while the valence electrons relax, without spin, and the atoms and the other core electrons are held. That cost less the 1s level's depth is set against its mean over eight O, or two atoms of that metal, drawn at random from the perfect cell, and the difference is added to the initial-state shift. A defect's cell is aligned with the perfect one on the levels of the half of the atoms that lie furthest from the defect. The atoms described are any hydroxyl's O, the nearest metal to any H on metal and, where electrons are trapped, the nearby metal or pair of metals whose spheres gain most s electrons in r²SCAN. Beside an H, those must also match the metals that hold the electrons in our DFT code. If that leaves no O or no metal, the most changed one is added, which is that within 4 Å whose 1s level the defect moves most, up or down. In, Ga and Zn count as bonded to O within 2.65, 2.35 and 2.5 Å, and to H within 2.45, 2.2 and 2.25, and H to O within 1.3.", "film's_making": "The film is modelled by 8 cubic, periodic and stoichiometric cells of 154 atoms, with no surface and no hydrogen of their own. A learned potential cooled each from a melt, at 10 K/ps from 1,900 to 700 K, at no pressure. r²SCAN relaxed the cells to zero pressure, though a cube keeps a shear stress of about 1 GPa, and aged them: it put a vacancy (neutral, and +2) or a proton at each O, or a hydride beside each metal atom, relaxed, undid that and relaxed again, and kept any form that was over 0.04 eV lower with no O–O or metal–metal bond. A wider search can still find lower ones. A sputtered or ALD film isn't made so, and its structure may differ.", "known_errors": "An initial-state shift can have the wrong sign beside a defect: in our first 450 or so defects, r²SCAN's hole added 0.4 to 1.0 eV at a hydroxyl, and took 0.3 to 1.0 eV from a metal with trapped electrons, 0.2 ± 0.1 from a hydride's metal and 0.1 ± 0.2 from an O beside a vacancy. Beside a charged defect that was alone, with no free carriers, the shifts would be roughly 0.2 eV higher for each positive charge and lower for each negative one, which can be 100% of them, and that isn't added. The few drawn atoms leave the zero of the shifts with a hole unsure by about 0.04 eV, or 8% of a shift of 0.5 eV. In five defects' cells, a cutoff of 600 eV or four k-points moved r²SCAN's shifts by at most 0.01 eV, or 2% of their mean size. Between gases, such shifts were within about 5% of those of PySCF with all electrons, though each metal had only two or three gases. No larger cell was tried, and no second code has repeated a film.", "lab_check": "Against hydroxyls' measured O 1s shifts in eight crystalline hydroxides and oxyhydroxides, r²SCAN's were 14% (0.16 eV) off on average, mostly too small, which passes our bar of 25%. LAK's and HSE06's were 12% off. In amorphous InGaZnO₄, ZnGa₂O₄ and ZnAl₂O₄, seven separations of O 1s from a metal's line, less the same in that metal's own oxide, were 92% (0.23 eV) off in r²SCAN, which misses that bar, though the sources themselves scatter by 0.1 to 0.3 eV. The shifts of metal–metal bonds in GaSe and InSe had the right sign and were 33% too small, but are too few for a test. No shift at a vacancy or a hydride was checked.", "series": "XPS shifts: pairs of H in oxygen vacancies in amorphous In–Ga–Zn oxide (In:Ga:Zn = 1:3:6)", "cell": {"name": "cell 1, site 139", "atoms_with_no_defect": "In7 Ga21 Zn42 O84", "side_Å": 12.53, "film's_density_g/cm³": 5.44}, "charge": "+2", "hydrogen_is": "one H on metal and a hydroxyl", "metals_about_the_vacant_site_in_the_perfect_film": "InGaZn", "atoms_within_4_Å_of_the_defect_or_described_below,_by_their_numbers_in_this_cell,_xyz_in_Å": "the vacant site: -0.57 -1.30 1.76; H 153: 0.00 0.00 0.00; H 154: -0.09 -0.79 1.50; O 87: -0.09 0.65 -0.72; Ga 9: 1.35 -0.45 2.04; Ga 16: -1.85 1.47 -0.03; Zn 28: 1.24 2.07 0.01; O 125: -2.41 -0.32 -0.14; Zn 51: -1.27 -3.68 1.81; In 6: -1.42 -0.88 -1.92; In 2: -2.74 -1.00 3.31; O 145: 0.17 -3.66 2.97; O 142: 1.34 -0.12 3.83; O 95: 2.64 -1.62 1.43; O 132: -0.99 2.34 1.36; O 119: 2.22 1.13 1.46; O 121: -2.87 -3.02 2.71; O 106: -0.76 -2.78 -1.56; O 104: -1.57 -1.64 4.87; Zn 37: -0.36 -0.08 4.82; O 81: -1.99 0.93 3.80; O 112: 2.29 2.07 -1.62; Zn 66: -0.11 -3.08 4.80; O 96: -2.39 2.40 -1.50; Ga 12: 3.24 -2.07 -0.28; O 100: -0.87 -0.25 -3.80; Ga 18: -2.37 2.27 2.56; O 115: -4.41 -0.56 2.34; O 83: -2.19 -4.67 0.47", "atoms": [{"line": "O 1s of atom 87", "is": "a hydroxyl's O", "neighbours_(and_how_many_O_each_metal_has)": "Ga at 2.06 Å (5 O), Zn at 2.07 Å (4 O), In at 2.36 Å (5 O); H at 0.976 Å", "from_the_defect_Å": 0.98, "in_the_perfect_film": "Ga at 1.86 Å (4 O), Zn at 1.95 Å (4 O), In at 2.15 Å (5 O)", "moved_from_there_Å": 0.57, "initial-state_shift_in_r²SCAN_eV": 0.84, "of_which_the_change_from_the_perfect_film_eV": 1.51, "shift_with_the_hole_eV": {"r²SCAN": 1.44, "LAK": 1.56, "HSE06": 1.48}}, {"line": "Ga 2p of atom 9", "is": "the nearest metal to an H on metal", "neighbours": "O at 1.83, 1.85 and 1.90 Å; H at 1.57 Å; nearest metal Zn at 3.05 Å", "from_the_defect_Å": 1.57, "in_the_perfect_film": "O at 1.83, 1.84, 1.89 and 1.92 Å; nearest metal Zn at 2.96 Å", "moved_from_there_Å": 0.37, "initial-state_shift_in_r²SCAN_eV": 0.22, "of_which_the_change_from_the_perfect_film_eV": -0.06, "shift_with_the_hole_eV": {"r²SCAN": 0.13, "LAK": 0.13, "HSE06": 0.1}}], "other_atoms_within_4_Å": {"columns": "the atom (and its neighbours), its distance from the defect in Å, its initial-state shift in r²SCAN, and the change in that from the perfect film, in eV", "rows": ["Ga 16 (5 O, was 4 O) 2.36 0.04 0.53", "Zn 28 (4 O) 2.41 -0.41 0.32", "O 125 (InGaZn) 2.44 -0.15 0.37", "Zn 51 (3 O, was 4 O) 2.49 0.94 0.84", "In 6 (5 O) 2.55 0.10 0.32", "In 2 (4 O, was 5 O) 2.69 0.55 0.64", "O 145 (Zn3) 2.76 -0.06 0.63", "O 142 (Ga2Zn, was Ga2Zn2) 2.81 0.13 -0.33", "O 95 (Ga2Zn) 2.86 0.18 0.11", "O 132 (Ga2Zn) 2.88 -0.06 0.18", "O 119 (GaZn3) 2.89 0.38 0.02", "O 121 (InGaZn, was InGaZn2) 3.04 0.30 0.29", "O 106 (InGaZn) 3.27 -0.30 -0.05", "O 104 (InZn3) 3.29 0.35 0.40", "Zn 37 (5 O) 3.30 0.01 -0.09", "O 81 (In2GaZn) 3.34 0.40 0.35", "O 112 (Ga2Zn) 3.49 0.01 0.07", "Zn 66 (4 O) 3.56 0.07 0.15", "O 96 (GaZn2, was GaZn3) 3.70 -0.12 0.09", "Ga 12 (4 O) 3.86 0.47 -0.04", "O 100 (InGaZn) 3.91 0.27 0.25", "Ga 18 (4 O) 3.95 0.22 0.31", "O 115 (In2Zn) 3.96 -0.02 0.42", "O 83 (GaZn3) 3.96 0.60 0.23"]}, "initial-state_shifts_in_r²SCAN_of_the_cell's_82_O_other_than_a_hydroxyl's": {"mean_change_from_the_perfect_film_of_the_15_within_4_Å_eV": 0.2, "greatest_eV": {"here": 0.91, "at_the_same_sites_in_the_perfect_film": 0.93}, "number_over_+0.8_eV": {"here": 1, "at_the_same_sites_in_the_perfect_film": 2}}, "rough_addition_to_the_shifts_beside_the_defect_if_it_were_alone,_with_no_background_or_free_carriers,_as_a_point_charge_in_the_film's_calculated_static_permittivity_eV": 0.46, "mean_seconds_for_one_hole_on_16_vCPUs,_with_the_last_two_starting_from_r²SCAN's_orbitals": {"the start in PBEsol": 236, "r²SCAN": 306, "LAK": 446, "HSE06": 2483}, "run_times": ["r²SCAN ground state, with core levels and field gradients, in VASP, 2 runs (154 to 155 atoms): 414 to 416 s each on 16 vCPUs (Intel Xeon).", "single points with a core hole in r²SCAN, then LAK, then HSE06, in VASP, 2 runs (155 atoms): 3,288 to 3,659 s each on 16 vCPUs (Intel Xeon).", "LAK ground state, with core levels and field gradients, in VASP (155 atoms): 708 s on 16 vCPUs (Intel Xeon).", "HSE06 ground state, with core levels and field gradients, in VASP (155 atoms): 3,489 s on 16 vCPUs (Intel Xeon)."]}